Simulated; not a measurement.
{"formula": "KPb2Cl5", "space_group": "P2_1/c", "property": "the optical frequencies, with the atoms that move in each", "method": {"name": "lattice dynamics at Γ, starting from the crystal as relaxed in revPBE+D3", "program": "our DFT code", "run_in": "revPBE+D3", "as_run": ["Our DFT code calculated the vibrations at Γ by perturbation theory in revPBE+D3, for the relaxed crystal."], "in_general": "The harmonic frequencies at the zone centre of the primitive cell are calculated in the ground state's own method and magnetic order, for a metal or an insulator. They leave out the longitudinal shift, anharmonicity and the rest of the zone, so they can't show that a crystal is stable. Against 15 or more crystals' measurements, r²SCAN's and HSE06's highest frequency was typically 2 or 3% off, more if soft. Our DFT code gives the force constants, or VASP the forces on displaced atoms, from which our own scripts take them. The scripts impose the crystal's symmetry and the acoustic sum rule, and find the modes."}, "notes": ["Our DFT code calculated the vibrations at Γ by perturbation theory in revPBE+D3, for the relaxed crystal."], "structure": {"cell": {"a": 8.886, "b": 7.911, "c": 12.521, "beta": 90.04}, "sites": [["K", "4e", 0.0095, 0.0538, 0.3305], ["Pb", "4e", 0.2464, 0.5653, 0.4938], ["Pb", "4e", 0.5056, 0.0153, 0.3252], ["Cl", "4e", 0.0408, 0.1794, 0.0836], ["Cl", "4e", 0.2657, 0.6879, 0.721], ["Cl", "4e", 0.2737, 0.1573, 0.8118], ["Cl", "4e", 0.2773, 0.5391, 0.9984], ["Cl", "4e", 0.4581, 0.1671, 0.0978]], "relaxed_in": "revPBE+D3", "starting_structure": "a measured one from the Crystallography Open Database"}, "values": {"lowest_optical_vibration_at_Γ_in_cm⁻¹": 30, "highest_vibration_at_Γ_without_the_longitudinal_shift_in_cm⁻¹": 214}, "notes_on_the_results": {"notes": ["Optical vibrations at Γ in cm⁻¹, each with the element that has the largest share of its kinetic energy: 30 (95% Pb), 33 (84% Pb), 35 (89% Pb), 37 (94% Pb), 38 (95% Pb), 38 (85% Pb), 39 (88% Pb), 41 (59% Pb), 42 (92% Pb), 45 (81% Pb), 45 (82% Pb), 46 (52% Pb), 50 (82% Pb), 50 (77% Pb), 56 (55% Cl), 56 (71% Pb), 57 (64% Pb), 58 (70% Pb), 63 (72% Pb), 65 (56% Cl), 66 (73% Pb), 66 (52% Pb), 73 (50% K), 74 (64% Cl), 75 (74% Cl), 75 (39% Cl), 76 (45% Cl), 78 (65% Cl), 79 (41% K), 81 (79% Cl), 83 (47% Pb), 87 (50% Pb), 89 (58% Cl), 89 (78% Cl), 92 (51% K), 92 (61% K), 96 (49% Cl), 101 (82% Cl), 101 (67% Cl), 102 (69% Cl), 103 (60% Cl), 108 (45% K), 108 (60% Cl), 109 (50% Cl), 109 (85% Cl), 109 (60% Cl), 109 (55% Cl), 111 (62% Cl), 114 (65% Cl), 114 (72% Cl), 118 (90% Cl), 118 (65% K), 122 (82% Cl), 123 (94% Cl), 124 (51% K), 126 (84% Cl), 126 (89% Cl), 128 (73% Cl), 131 (94% Cl), 132 (96% Cl), 133 (70% Cl), 133 (92% Cl), 136 (95% Cl), 139 (92% Cl), 139 (96% Cl), 142 (93% Cl), 145 (93% Cl), 145 (95% Cl), 148 (95% Cl), 150 (93% Cl), 153 (98% Cl), 154 (88% Cl), 155 (96% Cl), 155 (95% Cl), 159 (96% Cl), 160 (95% Cl), 163 (97% Cl), 163 (94% Cl), 164 (95% Cl), 165 (97% Cl), 170 (93% Cl), 172 (95% Cl), 174 (95% Cl), 175 (95% Cl), 188 (95% Cl), 195 (96% Cl), 195 (94% Cl), 197 (98% Cl), 202 (96% Cl), 206 (97% Cl), 209 (95% Cl), 214 (94% Cl), 214 (99% Cl). In a polar crystal these are the transverse frequencies.", "Each element's frequency in cm⁻¹, if one of its atoms moved in every primitive cell, all in step, with the other atoms held, as a root mean square over sites and directions: K 100, Pb 68 and Cl 140. The root mean square of all the frequencies at Γ, with the three acoustic ones as zero, is 121 cm⁻¹."]}, "run_times": {"this_calculation": ["Our DFT code, revPBE+D3 DFPT Γ-point phonons with their ground state (32 atoms, 12 k-points): 19 min on 16 vCPUs (Intel Xeon)."]}}